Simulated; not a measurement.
{"formula": "NaPb2NpTe4", "space_group": "P2/m", "property": "band gap", "method": {"name": "HSE06, without phonons or spin–orbit coupling", "program": "dft", "known_error": "We have no test on such magnets, and in our tests on four magnetic dioxides of actinides HSE06 missed the measured gap by 0.3 eV on average."}, "notes": ["Whether the gap is direct is judged in the zone of the magnetic cell, which is twice as large as the crystal's primitive cell and folds its bands.", "Spin–orbit coupling, which is left out, may narrow this gap.", "In our tests on 186 insulators with lead, it took 0.3 eV off the gap in the median, and up to 1.4.", "HSE06 with spin–orbit coupling isn't set up here for magnets.", "The remaining notes are on the crystal's structure and ground state.", "A partly filled 5f shell has several states in r²SCAN, and a calculation can end in one that is up to 0.1 eV per atom above the lowest, with another gap and another ranking of the magnetic orders.", "The ground state's moments on neptunium are the spins alone, without the orbital moments that spin–orbit coupling brings. The real moments on neptunium, and their order, may be quite different, or they may vanish.", "The ground state's two gaps alone don't show whether spin–orbit coupling has inverted the bands.", "r²SCAN+rVV10 can choose the wrong magnetic order, or give one to a crystal that really has none."], "caution": "Some of these results are doubtful; see the notes after them.", "values": {"band_gap_eV": 1.67, "gap_type": "direct", "least_direct_gap_eV": 1.67, "band_gap_with_spin_orbit_eV": null}, "structure": {"cell": {"a": 7.822, "b": 4.551, "c": 7.935, "beta": 108.93}, "sites": [["Na", "1a", 0, 0, 0], ["Pb", "1f", 0, 0.5, 0.5], ["Pb", "1g", 0.5, 0, 0.5], ["Np", "1e", 0.5, 0.5, 0], ["Te", "2m", 0.2556, 0, 0.7586], ["Te", "2n", 0.2531, 0.5, 0.2432]], "relaxed_in": "r²SCAN+rVV10", "starting_structure": "a calculated one from the Alexandria database"}, "ground_state": {"method": "r²SCAN+rVV10", "program": "dft", "energy_above_hull_meV_per_atom": 34, "band_gap_eV": 1.36, "band_gap_with_spin_orbit_eV": 0.71, "magnetic_order": "antiferromagnetic"}, "notes_on_the_results": {"notes": ["HSE06's state is the lower of two that were found with the d or f orbitals filled differently, by 1 meV per atom."]}, "run_times": {"this_property": ["HSE06 single point with band energies (16 atoms, 18 k-points, bands at 7 k-points, spin-polarised): 59 min on 16 vCPUs (Intel Xeon).", "HSE06 single point with band energies (16 atoms, 18 k-points, bands at 7 k-points, spin-polarised): 6.3 min on 32 vCPUs (Intel Xeon).", "PBEsol+U single point, 2 runs (16 atoms, 6 k-points, spin-polarised): 27 s to 5.0 min each on 4 vCPUs (Intel Xeon).", "PBEsol+U search for the lowest filling of the orbitals (16 atoms, 6 k-points, spin-polarised, light settings): 8.4 min on 4 vCPUs (Intel Xeon).", "Together these used 20 vCPU-hours."]}}